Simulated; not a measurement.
{"material": "amorphous SiO₂/largely crystalline HfO₂ with an oxide layer of 50% Lu and 50% Ti", "family": "dipole layers between amorphous silica and largely crystalline hafnia", "design": {"dopant": "Lu", "codopant": "Ti", "share": 50}, "added_cations_1e14_per_cm2": {"Lu": 3.63, "Ti": 3.63}, "method": "Learned potentials made this structure. NEP89 quenched the two films, and PET-MAD relaxed them, and then, with every mass set to 25 u, melted the middle of the stack at 5000 K, held it at 3200 K for 4.5 ps, cooled it to 1400 K in 9 ps and then to 100 K, and relaxed it. r²SCAN at 500 eV (PAW, Γ point, dipole correction) then relaxed it for up to 12 steps, towards 0.12 eV/Å. Atoms tagged 0 stayed where the potentials put them, and those tagged 2 moved as one body. The undoped stacks' and crystalline oxides' values were calculated beforehand in the DFT code, with the same PAW files. A threshold shift is the vacuum step of a blank, which is the same stack with a layer of HfO₂, less this stack's.", "check_against_measurements": "This method missed its check: for six elements, differences between mean shifts were 0.32 V off, where 0.25 was allowed and predicting no change gives 0.44. That supports a large change's direction, and not its size. The other quantities are unchecked. No measured shift was compared for Lu. Measured with Ti alone, in other stacks: about +0.25 V for 1 nm of its oxide (Maeng et al., Applied Physics Letters 96, 082905, 2010).", "limits": "There is no silicon channel, gate metal or fixed charge, and the layer was put at the interface by hand. The potentials have no explicit long-range electrostatics. PET-MAD's energies favour large dipoles more than r²SCAN's do, so it probably exaggerates differences between layers. The slab's free faces can set its gap. The melt's height is fixed by an assumed volume for each oxide, which the added thickness mostly repeats.", "note": "This is one small glass. Its step scatters from glass to glass by 0.6 to 1.2 V, depending on the layer, so only the mean of many is a prediction. A state's shares are as the DFT code divides it among the atoms, and another division would give other shares.", "zero_of_the_shifts": "The blank only adds HfO₂ to HfO₂, which should shift nothing, yet its vacuum step lies 0.26 ± 0.05 V from that of the stack with no layer, for an unknown cause. So the zero of these shifts is unsure by about that much, and those from the blank were mostly more negative than the measured ones. This layer's mean shift is negative from the blank and positive from the stack with no layer, so the calculation doesn't show which way it moves a threshold.", "threshold_shift_of_all_cells_V": {"mean": -0.128, "standard_error": 0.069, "cells": 127, "mean_from_the_stack_with_no_layer": 0.135}, "r2SCAN": {"vacuum_step_hafnia_less_silica_eV": -2.057, "slab_gap_eV": 3.154, "highest_filled_state_shares": {"O": 0.84, "Si": 0.03, "Hf": 0.0, "Lu": 0.13, "Ti": 0.01}, "lowest_empty_state_shares": {"O": 0.19, "Si": 0.01, "Hf": 0.02, "Lu": 0.01, "Ti": 0.77}, "threshold_shift_V": 1.107, "largest_force_left_eV_per_angstrom": 0.077, "dopants": {"Lu": {"effective_coordination_number": 4.93, "oxygen_bond_angstrom": 2.18, "share_of_its_oxygens_on_Si": 0.67, "share_of_its_oxygens_on_Hf": 0.17}, "Ti": {"effective_coordination_number": 4.53, "oxygen_bond_angstrom": 1.877, "share_of_its_oxygens_on_Si": 0.47, "share_of_its_oxygens_on_Hf": 0.47}}, "Si_O_Si_bridges": 40, "oxygens_on_one_Si": 16, "O_O_bonds": 0}, "structure_from_the_learned_potentials": {"cell_angstrom": [10.5, 10.5, 29.0], "elements": "O O O O Si O O Si O O O Si O O Si O O Si O O O O O O O O O O Si O Si O Si O O Si O Si O O O O Si O Si O O Si O O Si Si Si O O Si O O O O O Si Si O Si Si O Si Si Si O O O O O O O O O O Hf Hf Hf Hf Hf O Hf O O Hf Hf O O O O O O O O Hf O O O Hf Hf O Hf O O Hf Hf O Hf O O Hf O O O O O O Hf O O Hf Hf Hf O O Hf Hf Hf O Hf O O O O O O O O O Lu O Ti Ti O O O O O Ti O Lu Lu Lu Ti O O O O O O O", "tags": "0100001010110000100011001011011001110111011010101010100011111110001101102121212122212111221212222211221212211112222121111221121121112222111112211111111111111111111111", "positions_angstrom": [[1.927, 1.31, 7.74], [10.162, 6.293, 14.952], [3.949, 4.829, 5.969], [0.362, 1.265, 5.619], [1.901, 1.433, 6.107], [4.692, 8.739, 5.484], [7.958, 5.034, 14.233], [2.369, 4.428, 6.098], [1.576, 9.004, 11.936], [0.579, 6.617, 7.542], [0.831, 6.43, 11.85], [7.189, 6.07, 10.818], [9.398, 4.539, 7.32], [5.057, 4.369, 8.169], [8.849, 8.543, 6.164], [2.846, 0.21, 5.592], [8.691, 5.879, 11.474], [0.757, 1.27, 8.856], [10.086, 7.746, 5.443], [2.122, 8.178, 5.964], [1.345, 1.016, 12.262], [2.458, 7.782, 19.469], [7.41, 8.107, 5.531], [7.438, 3.297, 8.545], [5.27, 2.515, 9.905], [5.612, 6.641, 6.778], [4.823, 8.017, 9.749], [3.42, 7.046, 11.76], [5.364, 5.053, 6.738], [0.858, 2.738, 17.915], [4.094, 2.688, 12.897], [6.166, 9.104, 7.603], [8.04, 3.655, 7.068], [3.004, 3.391, 12.009], [0.069, 5.182, 9.683], [8.509, 8.068, 9.284], [9.86, 1.13, 8.052], [0.739, 10.304, 11.34], [4.931, 1.419, 12.183], [0.652, 2.489, 9.879], [2.357, 2.89, 5.545], [7.823, 9.241, 10.135], [9.555, 4.752, 14.579], [6.804, 4.389, 6.257], [10.158, 10.387, 15.364], [1.598, 4.3, 7.554], [4.826, 9.181, 12.253], [5.981, 8.136, 6.295], [7.217, 1.031, 11.005], [1.528, 5.65, 5.344], [5.639, 1.163, 10.678], [9.491, 1.085, 6.464], [6.063, 3.737, 9.275], [8.904, 10.156, 6.013], [3.611, 9.394, 7.79], [0.962, 7.053, 6.025], [5.035, 3.788, 13.686], [9.906, 7.728, 10.065], [7.511, 6.782, 9.391], [1.05, 10.423, 9.763], [6.467, 4.668, 10.527], [8.046, 10.185, 11.477], [4.82, 7.855, 11.391], [8.875, 8.168, 7.738], [4.966, 9.235, 8.682], [0.256, 5.11, 8.058], [6.136, 6.897, 11.727], [10.117, 6.304, 10.788], [3.306, 9.262, 6.191], [1.984, 7.472, 12.352], [5.128, 0.031, 9.653], [8.444, 2.309, 6.244], [2.561, 6.424, 23.594], [2.596, 0.04, 19.978], [2.557, 1.175, 23.597], [7.781, 8.059, 18.059], [6.059, 8.865, 23.653], [9.814, 7.773, 19.502], [4.306, 1.215, 21.643], [0.2, 9.351, 14.171], [9.56, 5.053, 22.123], [4.309, 2.468, 23.227], [0.81, 7.717, 23.224], [9.663, 4.002, 17.966], [7.808, 7.718, 23.224], [9.588, 5.283, 19.956], [0.835, 6.441, 19.592], [9.498, 0.09, 20.007], [7.808, 1.217, 21.642], [0.809, 2.467, 23.225], [0.818, 1.412, 19.48], [2.56, 8.865, 23.656], [0.843, 5.286, 17.945], [0.811, 3.939, 21.836], [0.805, 1.216, 21.641], [2.56, 3.616, 23.654], [9.558, 6.422, 23.595], [7.806, 6.467, 21.64], [6.084, 5.312, 19.954], [2.616, 9.305, 18.196], [6.057, 6.424, 23.594], [9.559, 3.613, 23.648], [9.575, 3.988, 16.014], [2.562, 10.303, 22.128], [9.416, 9.325, 18.354], [6.059, 1.175, 23.597], [6.059, 5.054, 22.124], [4.305, 5.209, 18.112], [9.474, 2.567, 19.501], [7.799, 6.607, 19.495], [4.32, 1.386, 19.502], [7.809, 9.19, 21.837], [6.059, 10.304, 22.127], [9.56, 8.862, 23.648], [6.06, 3.615, 23.651], [7.755, 1.504, 19.547], [4.307, 6.465, 21.638], [9.857, 9.077, 16.369], [6.056, 0.036, 19.919], [2.967, 3.966, 16.062], [3.502, 1.904, 14.242], [4.309, 3.938, 21.837], [4.309, 7.716, 23.225], [4.419, 2.618, 17.644], [5.446, 6.637, 14.696], [7.81, 2.468, 23.225], [6.042, 9.233, 18.177], [6.075, 4.048, 18.22], [4.309, 9.188, 21.838], [5.972, 7.788, 19.692], [2.54, 3.966, 18.09], [4.304, 6.65, 19.481], [9.561, 10.303, 22.125], [0.813, 9.19, 21.838], [2.56, 5.053, 22.124], [7.809, 3.94, 21.836], [6.009, 2.625, 19.725], [2.548, 5.255, 19.974], [7.83, 5.155, 18.073], [6.416, 9.847, 16.185], [2.645, 2.55, 19.608], [9.559, 1.171, 23.597], [0.808, 6.464, 21.64], [1.821, 8.058, 16.6], [5.706, 10.205, 13.932], [4.262, 10.478, 18.038], [0.54, 7.8, 15.25], [6.183, 5.067, 14.498], [5.804, 4.246, 16.116], [3.849, 9.52, 14.88], [5.998, 1.661, 15.218], [8.812, 0.769, 15.319], [7.477, 9.735, 12.886], [4.392, 2.972, 15.72], [2.044, 7.426, 14.008], [0.98, 3.119, 11.828], [3.776, 7.589, 15.529], [2.227, 0.115, 14.054], [7.285, 1.024, 16.286], [7.82, 0.111, 18.062], [0.805, 10.285, 18.212], [7.508, 2.528, 17.627], [10.332, 4.027, 13.382], [4.368, 7.979, 17.671], [0.979, 0.754, 15.582], [9.648, 10.393, 11.573]]}, "structure_after_r2SCAN": {"cell_angstrom": [10.5, 10.5, 29.0], "elements": "O O O O Si O O Si O O O Si O O Si O O Si O O O O O O O O O O Si O Si O Si O O Si O Si O O O O Si O Si O O Si O O Si Si Si O O Si O O O O O Si Si O Si Si O Si Si Si O O O O O O O O O O Hf Hf Hf Hf Hf O Hf O O Hf Hf O O O O O O O O Hf O O O Hf Hf O Hf O O Hf Hf O Hf O O Hf O O O O O O Hf O O Hf Hf Hf O O Hf Hf Hf O Hf O O O O O O O O O Lu O Ti Ti O O O O O Ti O Lu Lu Lu Ti O O O O O O O", "tags": "0100001010110000100011001011011001110111011010101010100011111110001101102121212122212111221212222211221212211112222121111221121121112222111112211111111111111111111111", "positions_angstrom": [[1.927, 1.31, 7.74], [10.317, 5.808, 14.941], [3.949, 4.829, 5.969], [0.362, 1.265, 5.619], [1.901, 1.433, 6.107], [4.692, 8.739, 5.484], [8.106, 4.574, 14.199], [2.369, 4.428, 6.098], [1.605, 8.707, 11.716], [0.579, 6.617, 7.542], [0.755, 6.194, 11.856], [7.136, 6.05, 10.808], [9.398, 4.539, 7.32], [5.057, 4.369, 8.169], [8.849, 8.543, 6.164], [2.846, 0.21, 5.592], [8.61, 5.804, 11.495], [0.757, 1.27, 8.856], [10.086, 7.746, 5.443], [2.122, 8.178, 5.964], [1.487, 0.659, 12.218], [2.671, 7.15, 19.284], [7.41, 8.107, 5.531], [7.438, 3.297, 8.545], [5.33, 2.47, 9.896], [5.612, 6.641, 6.778], [4.767, 8.019, 9.736], [3.383, 6.725, 11.514], [5.364, 5.053, 6.738], [1.064, 2.104, 17.786], [4.247, 2.246, 12.876], [6.166, 9.104, 7.603], [8.04, 3.655, 7.068], [3.158, 3.042, 12.086], [-0.004, 5.108, 9.652], [8.516, 7.986, 9.263], [9.86, 1.13, 8.052], [0.774, 10.065, 11.235], [5.162, 1.145, 12.088], [0.703, 2.45, 9.906], [2.357, 2.89, 5.545], [7.836, 9.194, 10.046], [9.683, 4.297, 14.566], [6.804, 4.389, 6.257], [10.37, 9.894, 15.156], [1.598, 4.3, 7.554], [4.452, 8.925, 12.384], [5.981, 8.136, 6.295], [7.421, 1.021, 10.861], [1.528, 5.65, 5.344], [5.831, 1.124, 10.586], [9.491, 1.085, 6.464], [6.06, 3.732, 9.266], [8.904, 10.156, 6.013], [3.611, 9.394, 7.79], [0.962, 7.053, 6.025], [5.174, 3.297, 13.728], [9.877, 7.615, 10.093], [7.498, 6.716, 9.368], [1.017, 10.348, 9.675], [6.39, 4.66, 10.542], [8.102, 10.109, 11.373], [4.699, 7.724, 11.341], [8.875, 8.168, 7.738], [4.966, 9.235, 8.682], [0.256, 5.11, 8.058], [6.103, 6.934, 11.684], [10.037, 6.165, 10.789], [3.306, 9.262, 6.191], [1.991, 7.183, 12.179], [5.229, -0.009, 9.642], [8.444, 2.309, 6.244], [2.785, 5.759, 23.435], [2.824, -0.619, 19.819], [2.781, 0.509, 23.438], [7.999, 7.46, 17.884], [6.283, 8.199, 23.494], [10.025, 7.122, 19.303], [4.53, 0.549, 21.484], [0.258, 8.831, 13.952], [9.783, 4.388, 21.964], [4.533, 1.802, 23.068], [1.034, 7.051, 23.066], [9.881, 3.383, 17.883], [8.032, 7.052, 23.065], [9.823, 4.631, 19.801], [1.063, 5.818, 19.432], [9.716, -0.578, 19.856], [8.032, 0.552, 21.483], [1.033, 1.801, 23.066], [1.038, 0.771, 19.332], [2.784, 8.199, 23.497], [1.072, 4.652, 17.807], [1.034, 3.273, 21.678], [1.029, 0.55, 21.482], [2.783, 2.95, 23.495], [9.782, 5.756, 23.436], [8.03, 5.801, 21.481], [6.305, 4.687, 19.825], [2.843, 8.699, 18.017], [6.281, 5.758, 23.436], [9.783, 2.947, 23.489], [9.732, 3.448, 15.938], [2.785, 9.638, 21.969], [9.639, 8.709, 18.185], [6.283, 0.509, 23.438], [6.283, 4.388, 21.965], [4.508, 4.583, 18.009], [9.701, 1.913, 19.394], [8.022, 6.004, 19.33], [4.545, 0.754, 19.359], [8.033, 8.524, 21.678], [6.283, 9.638, 21.968], [9.784, 8.196, 23.489], [6.284, 2.95, 23.492], [7.976, 0.862, 19.411], [4.531, 5.799, 21.479], [10.035, 8.599, 16.187], [6.3, -0.618, 19.751], [3.154, 3.343, 15.957], [3.778, 1.261, 14.136], [4.533, 3.272, 21.678], [4.532, 7.05, 23.066], [4.642, 2.009, 17.547], [5.599, 6.127, 14.608], [8.033, 1.802, 23.066], [6.26, 8.62, 17.987], [6.292, 3.433, 18.134], [4.533, 8.522, 21.679], [6.193, 7.154, 19.504], [2.747, 3.332, 17.976], [4.513, 6.038, 19.333], [9.784, 9.637, 21.966], [1.037, 8.524, 21.679], [2.783, 4.387, 21.965], [8.032, 3.274, 21.677], [6.232, 1.98, 19.621], [2.752, 4.61, 19.833], [8.037, 4.553, 17.953], [6.655, 9.332, 16.02], [2.857, 1.896, 19.479], [9.783, 0.505, 23.438], [1.032, 5.798, 21.481], [1.947, 7.436, 16.483], [5.734, 9.878, 13.941], [4.494, 9.866, 17.892], [0.672, 7.333, 15.119], [6.346, 4.562, 14.495], [5.998, 3.701, 16.078], [4.0, 9.033, 15.041], [6.241, 1.191, 15.165], [9.063, 0.331, 15.165], [7.382, 9.607, 12.693], [4.611, 2.391, 15.636], [2.192, 7.168, 13.824], [1.135, 2.762, 11.89], [3.895, 7.051, 15.385], [2.468, -0.582, 13.784], [7.553, 0.488, 16.172], [8.07, -0.489, 17.894], [1.03, 9.67, 18.049], [7.747, 1.937, 17.534], [10.451, 3.652, 13.342], [4.572, 7.365, 17.512], [1.26, 0.137, 15.363], [9.704, 10.204, 11.576]]}, "run_times": ["melt and quench of 2 cells with the learned potential PET-MAD, 64 runs (166 atoms): 2,174 to 5,168 s each on 4 vCPUs (AMD EPYC, Intel Xeon).", "r²SCAN relaxation, 128 runs (166 atoms): 127 to 1,199 s each on 16 vCPUs (AMD EPYC, Intel Xeon).", "HSE06 single point, 3 runs (166 atoms): 508 to 997 s each on 16 vCPUs (AMD EPYC, Intel Xeon)."]}